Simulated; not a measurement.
{"formula": "CuNpF6", "space_group": "P-1", "property": "electric field gradients and quadrupole couplings", "method": {"name": "r²SCAN+U (U = 1 eV on Np)", "program": "dft", "known_error": "In our tests on 74 crystals, none a known magnet or with a U, 83 quadrupole couplings lay typically 10% from the measured ones, but small ones can be far off, and in four salts with nearly degenerate d orbitals Fe's Mössbauer splittings were mostly 1.6 to 3 times too large."}, "notes": ["The gradients are for atoms at rest. Vzz is the tensor's principal value of largest size. A coupling is the size of eQVzz/h, for the isotope's tabulated quadrupole moment Q (Stone, IAEA, INDC(NDS)-0833, 2021). A site's number counts its element's sites in the structure's order.", "Spin–orbit coupling is left out, which can move the gradients at and beside Np. In our tests it moved some heavy elements' by next to nothing, and Bi's in Bi₂Se₃ by over half.", "The gradients are those of the magnetic state, whose order, uneven filling of the orbitals or slight distortion can give a site a gradient or an asymmetry that the structure's symmetry forbids. Where it makes a site's atoms differ, the largest is given. An NQR line leaves out the hyperfine field of that order, which would split it.", "The remaining notes are on the crystal's structure and ground state.", "The ground state's moments on neptunium are the spins alone, without the orbital moments that spin–orbit coupling brings. The real moments on neptunium, and their order, may be quite different, or they may vanish.", "r²SCAN+U can choose the wrong magnetic order, or give one to a crystal that really has none."], "caution": "The crystal's structure or ground state is in some doubt; see the notes after the results.", "values": {"sites": {"Cu": {"Vzz_1e21_V_per_m2": -24.0, "asymmetry": 0.03, "Vzz_axis": "at 89° to its shortest bond (to F)", "isotope": "63Cu", "quadrupole_coupling_size_MHz": 127, "highest_NQR_line_MHz": 63.7}, "Np": {"Vzz_1e21_V_per_m2": null}, "F1": {"Vzz_1e21_V_per_m2": 9.2, "asymmetry": 0.3}, "F2": {"Vzz_1e21_V_per_m2": 9.13, "asymmetry": 0.21}, "F3": {"Vzz_1e21_V_per_m2": 5.41, "asymmetry": 0.25}}}, "structure": {"cell": {"a": 5.147, "b": 5.229, "c": 5.663, "alpha": 89.81, "beta": 64.19, "gamma": 63.02}, "sites": [["Cu", "1a", 0, 0, 0], ["Np", "1g", 0, 0.5, 0.5], ["F", "2i", 0.1293, 0.0993, 0.2411], ["F", "2i", 0.1464, 0.2293, 0.7678], ["F", "2i", 0.4993, 0.6, 0.7442]], "relaxed_in": "r²SCAN+U (U = 1 eV on Np)", "starting_structure": "a calculated one from the Open Quantum Materials Database"}, "ground_state": {"method": "r²SCAN+U", "program": "dft", "energy_above_hull_meV_per_atom": 56, "magnetic_order": "ferrimagnetic"}, "notes_on_the_results": {"notes": ["In 10²¹ V/m², Vzz comes out as −19.5 (asymmetry 0.21) at Np. That isn't given as a value, since the f shell may be partly filled, and this calculation can't be relied on for which of its orbitals are filled.", "By Löwdin's projections, Cu's d orbitals hold 9.16 electrons, and dxy + dx²−y² − (dxz + dyz)/2 − dz² is −0.75, with z along the axis of Vzz. These counts move charge from anions to cations, so they compare only between sites with like neighbours, and to about 0.03 electron. A positive imbalance makes Vzz more positive, but uneven p orbitals, which aren't counted, often outweigh it.", "The remaining notes are on the crystal's structure and ground state.", "The crystal's relaxation began in space group R-3 with 8 atoms in the primitive cell, and didn't keep that symmetry.", "The electrons with a U may settle in several states, and this is the lowest that a search found in this cell.", "The crystal has moments on Cu, which has no U, and in our tests on such compounds the gap in r²SCAN+U was typically a third of HSE06's."]}, "run_times": {"this_property": ["r²SCAN+U single point with electric field gradients (8 atoms, 336 k-points, spin-polarised): 43 s on 16 vCPUs (Intel Xeon).", "r²SCAN+U single point (8 atoms, 336 k-points, spin-polarised): 75 s on 16 vCPUs (Intel Xeon).", "Together these used 31 vCPU-minutes."]}}